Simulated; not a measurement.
{"formula": "Ba5Al5P", "space_group": "P-6m2", "property": "electric field gradients and quadrupole couplings", "method": {"name": "r²SCAN", "program": "dft", "known_error": "In our tests on 74 crystals, 83 quadrupole couplings of various elements lay typically 10% from the measured ones, and within 25% four times in five, though small ones can be far off."}, "notes": ["The gradients are for atoms at rest. Vzz is the tensor's principal value of largest size. A coupling is the size of eQVzz/h, for the isotope's tabulated quadrupole moment Q (Stone, IAEA, INDC(NDS)-0833, 2021). A site's number counts its element's sites in the structure's order."], "caution": "Some of these results are doubtful; see the notes after them.", "values": {"sites": {"Ba1": {"Vzz_1e21_V_per_m2": -9.87, "asymmetry": 0.0, "isotope": "137Ba", "quadrupole_coupling_size_MHz": 56.3, "highest_NQR_line_MHz": 28.2}, "Ba2": {"Vzz_1e21_V_per_m2": -6.14, "asymmetry": 0.0, "isotope": "137Ba", "quadrupole_coupling_size_MHz": 35.1, "highest_NQR_line_MHz": 17.5}, "Ba3": {"Vzz_1e21_V_per_m2": -3.86, "asymmetry": 0.0, "isotope": "137Ba", "quadrupole_coupling_size_MHz": 22.1, "highest_NQR_line_MHz": 11.0}, "Al1": {"Vzz_1e21_V_per_m2": -0.26, "asymmetry": 0.0, "Vzz_axis": "along c", "isotope": "27Al", "quadrupole_coupling_size_MHz": 0.906, "highest_NQR_line_MHz": 0.272}, "Al2": {"Vzz_1e21_V_per_m2": -1.14, "asymmetry": 0.25, "Vzz_axis": "along c", "isotope": "27Al", "quadrupole_coupling_size_MHz": 4.04, "highest_NQR_line_MHz": 1.2}, "P": {"Vzz_1e21_V_per_m2": -1.72, "asymmetry": 0.0}}}, "structure": {"cell": {"a": 5.949, "c": 11}, "sites": [["Ba", "1a", 0, 0, 0], ["Ba", "2h", "1/3", "2/3", 0.3115], ["Ba", "2i", "2/3", "1/3", 0.21], ["Al", "2g", 0, 0, 0.3184], ["Al", "3k", 0.8235, 0.1765, 0.5], ["P", "1c", "1/3", "2/3", 0]], "relaxed_in": "r²SCAN", "starting_structure": "a calculated one, made by putting other elements into a structure from the Materials Project or the Crystallography Open Database and relaxing it with the learned potential PET-OMat"}, "ground_state": {"method": "r²SCAN", "program": "dft", "energy_above_hull_meV_per_atom": 40, "magnetic_order": "none"}, "notes_on_the_results": {"notes": ["By Löwdin's projections, Al1's p orbital along the axis of Vzz holds 0.79 electrons, and the two across it 0.75 each on average; Al2's p orbital along the axis of Vzz holds 0.76 electrons, and the two across it 0.70 each on average. These counts move charge from anions to cations, so they compare only between sites with like neighbours, and to about 0.03 electron. In our tests an imbalance of under 0.2 electron followed the gradient poorly.", "At Ba1, Ba2, Ba3 and P, a coarser mesh of k-points may change the gradient by up to a quarter, or by 0.04 × 10²¹ V/m² where it is small."]}, "run_times": {"this_property": ["r²SCAN single point with electric field gradients (11 atoms, 726 k-points): 13 s on 16 vCPUs (AMD EPYC).", "r²SCAN single point with electric field gradients (11 atoms, 405 k-points): 23 s on 4 vCPUs (AMD EPYC).", "r²SCAN single point (11 atoms, 405 k-points): 30 s on 4 vCPUs (AMD EPYC).", "Together these used 7.0 vCPU-minutes."]}}